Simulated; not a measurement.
{"formula": "Zr3Sn4Sb2", "space_group": "C2", "property": "relaxed structure and formation energy", "method": {"name": "r²SCAN", "program": "dft", "known_error": "On compounds other than oxides and halides in our tests, it missed measured formation enthalpies by 0.06 eV per atom and volumes by 1.6% on average. Its competing phases and elements may have used any of our builds. Put on one zero, their energies agreed within 0.13 meV per atom in nine of ten, but about one magnetic run in fifty ended in another state."}, "notes": ["A learned potential took the relaxation's first steps, and DFT finished it. No distortion of lower symmetry was looked for, except any that an order of spins or orbitals brings, so the crystal may be unstable against one.", "The values with spin–orbit coupling rest on a further run, with no atom moved. All the others leave it out.", "The hull is built from a list of measured and predicted phases of these elements, in the same method. Most of those were relaxed by a learned potential and then loosely by DFT, which in a few left the potential's cell as it was.", "In our tests the cohesive energies of 22 transition metals missed by 0.4 eV per atom on average, and a compound carries its elements' errors in proportion.", "The states at the Fermi level are averaged over about 0.1 eV.", "A label such as Zr1 counts that element's sites, in the structure's order.", "The formation energy is relative to ω-Zr (lower in r²SCAN than its usual form), grey Sn and rhombohedral Sb.", "Our list of phases has no other structure of this formula, so none was compared.", "The relaxed crystal is itself among the listed phases, one from the Materials Project.", "r²SCAN puts grey tin, the reference for Sn, about 0.1 eV per atom too far below white tin, the metal (against the real difference in Mehl et al., arXiv:2010.07168). So a metal's formation energy can be about 0.1 eV too high for each Sn atom, as our fit to measured intermetallics also finds, with a wide scatter. That changes its energy above the hull only where elemental Sn is a competing phase."], "values": {"formation_energy_eV_per_atom": -0.49, "energy_above_hull_meV_per_atom": 20, "cohesive_energy_eV_per_atom": 4.4, "band_gap_eV": 0.0, "states_at_fermi_level_per_eV_per_atom": 0.33, "unenhanced_sommerfeld_coefficient_mJ_per_K2_per_mol_of_atoms": 0.77, "density_g_per_cm3": 8.04, "volume_Å3_per_atom": 22.76, "magnetic_order": "none", "formation_energy_with_spin_orbit_eV_per_atom": -0.489, "band_gap_with_spin_orbit_eV": 0.0, "states_at_fermi_level_with_spin_orbit_per_eV_per_atom": 0.33, "dimensions_of_bonding": 3, "is_polar": true, "nearest_neighbours_Å": {"Sn–Sn": 2.98, "Zr–Sb": 2.99, "Zr–Sn": 3.0}, "neighbours": {"Zr1": "2 Sb at 2.99 Å, 8 Sn at 3.01 to 3.22 Å and 2 Zr at 3.74 Å", "Zr2": "4 Sb (1 at 2.99, 1 at 3.20 and 2 at 3.22 Å), 6 Sn at 3.00 to 3.23 Å and 4 Zr at 3.65 to 3.85 Å", "Sn1": "5 Sn (2 at 2.98, 2 at 3.20 and 1 at 3.25 Å) and 5 Zr (2 at 3.04, 1 at 3.20 and 2 at 3.22 Å)", "Sn2": "5 Zr (2 at 3.02, 1 at 3.21 and 2 at 3.22 Å), 2 Sb at 3.03 Å and 3 Sn (2 at 3.20 and 1 at 3.25 Å)", "Sn3": "1 Sn at 2.98 Å, 5 Zr at 3.00 to 3.23 Å and 4 Sb (1 at 3.03, 2 at 3.21 and 1 at 3.22 Å)", "Sb": "5 Zr (2 at 2.99, 1 at 3.20 and 2 at 3.22 Å) and 5 Sn (2 at 3.03, 2 at 3.21 and 1 at 3.22 Å)"}, "shortest_distances_of_other_pairs_Å": {"Sb–Sb": 3.73}, "lowest_mixture_of_other_formulas": [{"formula": "ZrSn2", "space_group": "Fddd", "share_of_atoms": 0.556, "formation_energy_eV_per_atom": -0.434, "structure_is_from": "the Materials Project"}, {"formula": "Zr2SnSb3", "space_group": "Pmc2_1", "share_of_atoms": 0.444, "formation_energy_eV_per_atom": -0.606, "structure_is_from": "our own calculations"}], "energy_above_that_mixture_meV_per_atom": 20}, "structure": {"cell": {"a": 5.56, "b": 9.654, "c": 7.633, "beta": 90.4}, "sites": [["Zr", "2a", 0, 0, 0], ["Zr", "4c", 0.2428, 0.2418, 0.6623], ["Sn", "2a", 0, 0.331, 0], ["Sn", "2a", 0, 0.6678, 0], ["Sn", "4c", 0.2458, 0.9086, 0.6695], ["Sb", "4c", 0.2454, 0.5751, 0.6673]], "relaxed_in": "r²SCAN", "before_relaxation": {"source": "a calculated one from the Materials Project", "space_group": "C2", "cell": {"a": 5.563, "b": 9.633, "c": 7.651, "beta": 90.29}, "sites": [["Zr", "2a", 0, 0, 0], ["Zr", "4c", 0.2433, 0.2427, 0.6627], ["Sn", "2a", 0, 0.3306, 0], ["Sn", "2a", 0, 0.6685, 0], ["Sn", "4c", 0.2461, 0.9091, 0.6703], ["Sb", "4c", 0.2462, 0.576, 0.6672]]}}, "notes_on_the_results": {"notes": ["No lower state came from starting with parallel spins."]}, "run_times": {"relaxation_and_ground_state": ["r²SCAN single point, 5 runs (9 atoms): from 13 s (48 k-points, spin-polarised) to 47 s (486 k-points) on 4 vCPUs (Intel Xeon), summing to 2.6 min.", "r²SCAN relaxation, 2 runs (9 atoms, 6 steps): 85 s (192 k-points) and 1.9 min (486 k-points) on 4 vCPUs (Intel Xeon).", "r²SCAN single point with band energies (9 atoms, 245 k-points, bands at 330 k-points): 49 s on 4 vCPUs (AMD EPYC 9R45).", "r²SCAN single point with density of states (9 atoms, 81 k-points, 648-point k-mesh for the density of states): 51 s on 4 vCPUs (Intel Xeon 6975P-C).", "r²SCAN+SOC single point with density of states (9 atoms, 81 k-points, 648-point k-mesh for the density of states): 35 s on 16 vCPUs (AMD EPYC).", "Together these used 40 vCPU-minutes."]}}